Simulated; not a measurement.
{"formula": "SrCaAu", "space_group": "I4mm", "property": "Mössbauer parameters", "of": {"nucleus": "197Au"}, "method": {"name": "r²SCAN", "program": "dft", "known_error": "Those of linear gold(I) were 11 to 38% too small, and those of square-planar gold(III) up to 1.9 mm/s off, most of all where the measured one is near zero."}, "notes": ["Spin–orbit coupling is left out, which can move the gradients at and beside Au. In our tests it moved some heavy elements' by next to nothing, and Bi's in Bi₂Se₃ by over half.", "The line was fitted to shifts from −1.47 to +2.45 mm/s, so one outside that range may be further off."], "structure": {"cell": {"a": 3.774, "c": 13.693}, "sites": [["Sr", "2a", 0, 0, 0], ["Ca", "2a", 0, 0, 0.258], ["Au", "2a", 0, 0, 0.64]], "relaxed_in": "r²SCAN", "starting_structure": "a calculated one from the Alexandria database"}, "values": {"sites": {"Au": {"isomer_shift_mm_per_s": null, "quadrupole_splitting_mm_per_s": -0.11, "Vzz_1e21_V_per_m2": -1.05, "asymmetry": 0, "Vzz_axis": "along c"}}}, "ground_state": {"method": "r²SCAN", "program": "dft", "energy_above_hull_meV_per_atom": 67, "magnetic_order": "none"}, "notes_on_the_results": {"notes": ["The parameters are for atoms at rest. Velocities are for the γ ray of 77.3 keV. The splitting has the sign of eQVzz, for the ground level's tabulated quadrupole moment Q of +547 mb (Stone, IAEA, INDC(NDS)-0833, 2021).", "At Au the isomer shift comes out as +6.83 mm/s.", "At Au, a coarser mesh of k-points changes the quadrupole splitting by 0.01 mm/s.", "By Löwdin's projections in the DFT code, Au's d orbitals hold 9.69 electrons, and dxy + dx²−y² − (dxz + dyz)/2 − dz² is 0.00, with z along the axis of Vzz. These counts move charge from anions to cations, so they compare only between sites with like neighbours, and to about 0.03 electron. A positive imbalance makes Vzz more positive, but uneven p orbitals, which aren't counted, often outweigh it.", "The isomer shift is against a source in Pt, from the density at the nucleus by a straight line that is fitted to the measured shifts of 12 sites. It misses those by nearly a fifth of their range, so the shift isn't given as a value.", "The remaining notes are on the crystal's structure and ground state.", "The crystal lies 67 meV per atom above another structure of this formula, one from Alexandria in space group Pbca."]}, "run_times": {"this_property": ["r²SCAN single point with electric field gradients (3 atoms, 10,800 k-points): 2.4 min on 4 vCPUs (Intel Xeon).", "r²SCAN single point with electric field gradients on a coarser k-mesh as a check (3 atoms, 4,096 k-points): 40 s on 4 vCPUs (Intel Xeon).", "r²SCAN single point (3 atoms, 2,352 k-points): 41 s on 4 vCPUs (Intel Xeon).", "Together these used 15 vCPU-minutes."]}}